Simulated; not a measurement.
{"formula": "YZnSbO", "space_group": "P4/nmm", "property": "electronic permittivity and Born charges", "method": {"name": "HSE06 perturbation theory, with the ions held, on the structure from r²SCAN", "program": "dft", "known_error": "In our tests of HSE06 on 19 crystals without moments, the electronic permittivity was typically 2% from the measured one, and at worst 35% too low."}, "notes": ["The indices and the reflectance, at normal incidence, hold well below the gap and above the vibrations, and the polarisability is by Clausius and Mossotti's relation. A single permittivity is a mean over directions, and the single index and the reflectance follow from the mean electronic permittivity. The principal indices are listed lowest first, and the birefringence is their spread.", "Tensors have x along a and y in the plane of a and b, and a Born tensor is that of the atom at its site's listed position, with a row for each direction of the field.", "The structure's stability wasn't tested in HSE06.", "The values leave out spin–orbit coupling.", "The remaining notes are on the crystal's structure and ground state.", "With spin–orbit coupling a gap in r²SCAN is usually too narrow, so it needn't be nearer the real one than the gap without."], "caution": "Some of these results are doubtful; see the notes after them.", "values": {"electronic_permittivity": 10.0, "refractive_index": 3.16, "principal_refractive_indices": [2.829, 3.32, 3.32], "birefringence": 0.491, "reflectance_below_the_gap": 0.27, "electronic_polarisability_Å3_per_formula_unit": 14.0, "electronic_permittivity_tensor": [[11.0, 0, 0], [0, 11.0, 0], [0, 0, 8.0]], "born_charges_e": [{"site": "Y", "mean": 4.9, "tensor": [[4.65, 0, 0], [0, 4.65, 0], [0, 0, 5.42]]}, {"site": "Zn", "mean": 1.57, "tensor": [[1.89, 0, 0], [0, 1.89, 0], [0, 0, 0.92]]}, {"site": "Sb", "mean": -2.92, "tensor": [[-3.34, 0, 0], [0, -3.34, 0], [0, 0, -2.07]]}, {"site": "O", "mean": -3.55, "tensor": [[-3.19, 0, 0], [0, -3.19, 0], [0, 0, -4.26]]}]}, "structure": {"origin_choice": 2, "cell": {"a": 4.068, "c": 9.431}, "sites": [["Y", "2c", 0.25, 0.25, 0.3916], ["Zn", "2a", 0.75, 0.25, 0], ["Sb", "2c", 0.25, 0.25, 0.8122], ["O", "2b", 0.75, 0.25, 0.5]], "relaxed_in": "r²SCAN", "starting_structure": "a calculated one from the Alexandria database"}, "ground_state": {"method": "r²SCAN", "program": "dft", "energy_above_hull_meV_per_atom": 13, "magnetic_order": "none"}, "notes_on_the_results": {"notes": ["Those differ slightly, which adds to the error of any difference between the runs, and can by itself fail a check.", "The field's k-mesh was a little too coarse. So HSE06's response is corrected by two thirds of the change that r²SCAN shows from that mesh to a converged one, since HSE06's electronic permittivity changed by about that share in our tests. Uncorrected, the mean electronic permittivity is 9.71.", "Where the gap without exact exchange is narrow or closed, as it is here, HSE06's electronic permittivity can be far off.", "The remaining notes are on the crystal's structure and ground state.", "In r²SCAN, a gap as narrow as this crystal's is often half the real one, or less."]}, "run_times": {"this_property": ["HSE06 single point (8 atoms, 64 k-points): 13 s on 16 vCPUs (AMD EPYC).", "HSE06 DFPT permittivity and Born charges with their ground state (8 atoms, 64 k-points): 2.9 min on 16 vCPUs (AMD EPYC).", "r²SCAN DFPT permittivity and Born charges with their ground state (8 atoms, 64 k-points): 1.9 min on 4 vCPUs (Intel Xeon).", "r²SCAN DFPT permittivity and Born charges with their ground state (8 atoms, 144 k-points, 784-point k-mesh for the density and further k-points of its own for the field's response): 60 s on 16 vCPUs (AMD EPYC).", "Together these used 73 vCPU-minutes."]}}